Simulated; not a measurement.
{"formula": "BaCoOsO6", "space_group": "P312", "property": "magnetic ground state among collinear orders", "method": {"name": "r²SCAN+U (U = 2.3 eV on Co)", "program": "dft", "known_error": "On oxides and halides with a U in our tests, it told rightly whether a magnet has a net moment or is an antiferromagnet in 158 of 184, missed measured ordered moments by 0.3 μB on average, and gave an order to 10 of 11 that really have none. Its competing phases and elements may have used any of our builds. Put on one zero, their energies agreed within 0.13 meV per atom in nine of ten, but about one magnetic run in fifty ended in another state."}, "notes": ["The moments are spins alone, and a site's is that within a sphere whose radius is about 0.4 of its atom's shortest bond. That holds only a third to three quarters of a 4d or 5d ion's spin.", "The values with spin–orbit coupling rest on a further run, with no atom moved and the spins started along c. All the others leave it out.", "With spin–orbit coupling a gap in r²SCAN+U is usually too narrow, so it needn't be nearer the real one than the gap without.", "The magnetic orders were compared without spin–orbit coupling, which is strong on Os, and can change which is lowest.", "The nearest spins form triangles, whose three spins can't all be opposed. So a non-collinear order, which this search leaves out, may be lower."], "caution": "Some of these results are doubtful; see the notes after them.", "values": {"magnetic_order": "antiferromagnetic", "kind_of_order_is_decided_in_this_method": true, "net_moment_μB_per_formula_unit": 0.0, "site_moments_μB": {"Os": [0.42, -0.42], "O": [0.04, -0.04]}, "with_spin_orbit": {"sizes_of_spin_moments_μB": {"Os": 0.39}}, "without_it_on_the_same_k_points": {"sizes_of_spin_moments_μB": {"Os": 0.42}}, "list_of_orders": [{"order": "the ground state's order (spins opposed in 2/3 of the Os–Os pairs at 5.09 Å and all at 5.66 Å)", "energy_meV_per_magnetic_atom": -6.5}, {"order": "spins opposed in 2/3 of the Os–Os pairs at 5.09 Å and none at 5.66 Å", "energy_meV_per_magnetic_atom": -4.1}, {"order": "spins opposed in none of the Os–Os pairs at 5.09 Å and all at 5.66 Å", "energy_meV_per_magnetic_atom": -2.7}, {"order": "parallel spins", "energy_meV_per_magnetic_atom": 0}]}, "structure": {"cell": {"a": 5.085, "c": 5.664}, "sites": [["Ba", "1a", 0, 0, 0], ["Co", "1d", "1/3", "2/3", 0.5], ["Os", "1f", "2/3", "1/3", 0.5], ["O", "6l", -0.0006, 0.3942, 0.6864]], "relaxed_in": "r²SCAN+U (U = 2.3 eV on Co)", "starting_structure": "a calculated one from the Alexandria database"}, "ground_state": {"method": "r²SCAN+U", "program": "dft", "energy_above_hull_meV_per_atom": 27}, "notes_on_the_results": {"notes": ["By their coarse meshes of k-points, the list's energies can be several meV off.", "Spins are opposed in 2/3 of the Os–Os pairs at 5.09 Å and in all at 5.66 Å. The spins form alternating (101) layers, 3.5 Å apart.", "This is the lowest state found from ten collinear starts. The list's distances and energies, per Os, are from rougher runs with fewer k-points, on the structure relaxed from parallel spins. With the full k-points, and relaxed only where that promised a gain, this state lies 6.5 meV per Os below parallel spins. Relaxing this order promised next to no gain, so its structure is the one to which the parallel start relaxed. The list leaves out the state without moments, which lies at +227.", "A run that starts from free atoms' orbitals, with high parallel spins, ends instead in a metal with moments of 2.8 μB. That lies 115 meV per atom above the lowest state that a search of the orbitals finds, with both on a starting guess that a learned potential had relaxed and DFT hadn't.", "The crystal has moments on Os, which has no U, and in our tests on such compounds the gap in r²SCAN+U was typically a third of HSE06's."]}}